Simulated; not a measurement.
{"formula": "Ag3SF", "space_group": "C2/m", "property": "electric field gradients and quadrupole couplings", "method": {"name": "r²SCAN", "program": "dft", "known_error": "In our tests on 74 crystals, 83 quadrupole couplings of various elements lay typically 10% from the measured ones, and within 25% four times in five, though small ones can be far off."}, "notes": ["The gradients are for atoms at rest. Vzz is the tensor's principal value of largest size. A coupling is the size of eQVzz/h, for the isotope's tabulated quadrupole moment Q (Stone, IAEA, INDC(NDS)-0833, 2021). A site's number counts its element's sites in the structure's order.", "The remaining notes are on the crystal's structure and ground state.", "r²SCAN puts Cu's and Ag's filled d levels too high, so such a compound's gap is typically 0.6 to 1.1 eV too narrow, and can close."], "structure": {"cell": {"a": 15.424, "b": 4.608, "c": 5.052, "beta": 106.02}, "sites": [["Ag", "4i", 0.0563, 0, 0.3018], ["Ag", "4i", 0.2459, 0, 0.6946], ["Ag", "4i", 0.4236, 0, 0.1089], ["S", "4i", 0.3875, 0, 0.5741], ["F", "4i", 0.1509, 0, 0.9446]], "relaxed_in": "r²SCAN", "starting_structure": "a calculated one from the Alexandria database"}, "values": {"sites": {"Ag1": {"Vzz_1e21_V_per_m2": -12.4, "asymmetry": 0.17}, "Ag2": {"Vzz_1e21_V_per_m2": -13.5, "asymmetry": 0.05}, "Ag3": {"Vzz_1e21_V_per_m2": -7.03, "asymmetry": 0.02}, "S": {"Vzz_1e21_V_per_m2": 1.16, "asymmetry": 0.39, "Vzz_axis": "at 60° to its shortest bond (to Ag)", "isotope": "33S", "quadrupole_coupling_size_MHz": 1.94, "highest_NQR_line_MHz": 0.996}, "F": {"Vzz_1e21_V_per_m2": 6.15, "asymmetry": 0.53}}}, "ground_state": {"method": "r²SCAN", "program": "dft", "energy_above_hull_meV_per_atom": 10, "magnetic_order": "none"}, "notes_on_the_results": {"notes": ["By Löwdin's projections, S's p orbital along the axis of Vzz holds 1.62 electrons, and the two across it 1.64 each on average. These counts move charge from anions to cations, so they compare only between sites with like neighbours, and to about 0.03 electron. In our tests an imbalance of under 0.2 electron followed the gradient poorly."]}, "run_times": {"this_property": ["r²SCAN single point with electric field gradients (10 atoms, 243 k-points): 14 s on 4 vCPUs (AMD EPYC).", "r²SCAN single point (10 atoms, 243 k-points): 23 s on 4 vCPUs (AMD EPYC).", "Together these used 2.5 vCPU-minutes."]}}